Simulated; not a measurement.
{"formula": "TmTe", "space_group": "Fm-3m", "property": "relaxed structure and ground state", "method": {"name": "r²SCAN+U (U = 5 eV on Tm)", "program": "dft", "in_general": "The crystal is relaxed with density functional theory in a plane-wave PAW code, using r²SCAN+U, with spin. That is r²SCAN, a meta-GGA functional, with Dudarev's U of 5 eV on Sm, 5 eV on Tb and 5 eV on Tm. DFT starts from a learned potential's guess (PET-MAD or PET-OMat) where that lies near the starting structure, and from the starting structure too where the guess goes far. A few collinear magnetic orders are tried wherever a moment survives, and the relaxation keeps the starting symmetry unless such an order, or an order of the orbitals, lowers it. All this is at 0 K, for perfectly ordered crystals, without zero-point energy, spin–orbit coupling or long-range dispersion forces.", "caveats": ["The formation energy may be measured from another state of elemental Tm than the real one, which is trivalent (Temmerman et al., arXiv:cond-mat/0610263). With 4f in the valence, our tests mostly made that metal partly or wholly divalent.", "Spin–orbit coupling, which is left out, may narrow or close this gap. In our tests on 257 tellurides, pooled over methods from PBE and r²SCAN to hybrids and G₀W₀, it took 0.2 eV off the gap in the median, and up to 0.6.", "The U of 5 eV was chosen here among published values, partly by the measured gaps of the lanthanides' sesquioxides, of which this crystal isn't one.", "Its ground states have the 4f electrons of Tm in the valence, without multiplets, so a moment is a spin moment alone. The real Tm²⁺ ion also has a larger orbital moment."]}, "notes": ["The formation energy may be measured from another state of elemental Tm than the real one, which is trivalent (Temmerman et al., arXiv:cond-mat/0610263). With 4f in the valence, our tests mostly made that metal partly or wholly divalent."], "caution": "Some of these results are doubtful; see the notes after them.", "structure": {"cell": {"a": 6.372}, "sites": [["Tm", "4a", 0, 0, 0], ["Te", "4b", 0.5, 0.5, 0.5]], "relaxed_in": "r²SCAN+U (U = 5 eV on Tm)", "starting_structure": "a measured one from the Crystallography Open Database", "before_relaxation": {"space_group": "Fm-3m", "cell": {"a": 6.338}, "sites": [["Tm", "4a", 0, 0, 0], ["Te", "4b", 0.5, 0.5, 0.5]]}}, "values": {"volume_Å3_per_atom": 32.35, "density_g_per_cm3": 7.61, "formation_energy_eV_per_atom": -1.903, "band_gap_eV": 0.45, "least_direct_gap_eV": 0.9, "magnetic_order": "ferromagnetic", "net_spin_moment_μB_per_formula_unit": 1.0, "largest_atomic_spin_moment_μB": 1.01}, "measured": ["Measured at an unlisted temperature: a = 6.338 Å (Abdusalyamova et al., Journal of Alloys and Compounds 205, 107, 1994; COD 1539394). The relaxed volume is 1.6% larger."], "notes_on_the_results": {"notes": ["Relaxed TmTe: space group Fm-3m, 2 atoms in the primitive cell, 32.35 Å³ per atom, 7.61 g/cm³", "Neighbours: Tm has 6 Te at 3.19 Å [TmTe₆ octahedron]. Te has 6 Tm at 3.19 Å.", "DFT ends in this structure both from the starting structure and from a learned potential's guess.", "Formation energy: −1.903 eV per atom, from hcp Tm (space group P6_3/mmc, ferromagnetic in r²SCAN+U) and trigonal Te (space group P3_121).", "Tm's 4f electrons are in the valence, without spin–orbit coupling or multiplets, so its moment is a spin moment alone. The real Tm²⁺ ion also has a larger orbital moment.", "Magnetism: undecided, since the lowest states are too close to rank with confidence. One has opposed spins and no net moment, and the results here are for another, which is ferromagnetic, with a net moment of 1.00 μB per formula unit (μ₀M = 0.180 T). The pairs that Te bridges at over 140° are Tm–Te–Tm at 6.37 Å (180°). The moments within atomic spheres, whose radii are about 0.4 of each atom's shortest bond and so grow with it, are Tm 1.01 μB.", "No state is clearly lower than this one, of those found from five collinear starts. On the structure relaxed from parallel spins, rougher runs with fewer k-points give the states these energies in meV per Tm, by the share of Tm–Tm pairs that are opposed: half at 4.51 Å and all at 6.37 Å, −0.2; 2/3 at 4.51 Å and none at 6.37 Å, −0.2; 2/3 at 4.51 Å and 1/3 at 6.37 Å, −0.2; parallel, 0. With the full k-points, and relaxed only where that promised a gain, the best other state lies 0.3 meV per Tm lower. That is within these runs' error, and here parallel spins are shown. The gap depends on the order: in r²SCAN+U and on the same k-points, the other state, with opposed spins and no net moment, has a gap that is 0.19 eV wider. The list leaves out the state without moments, which lies at +2902.", "Occupations of the f shells' natural orbitals, out of 1 for each spin, with U = 5 eV on Tm: Tm, majority 1.00 × 7 and minority 1.00 × 3, 0.99 × 3, 0.00.", "These electrons may settle in several states, and this is the lowest that a search found in this cell. A run that starts from free atoms' orbitals, with high parallel spins, ends instead in a metal. Before any relaxation, that lies 1011 meV per atom above the lowest state that a search of the orbitals finds.", "Band gap (r²SCAN+U): 0.45 eV, from the top of the valence bands at Γ in the minority spin to the bottom of the conduction bands at X in the other. The least direct gap within one spin is 0.90 eV, at X. Spin–orbit coupling, which is left out, may narrow or close this gap. In our tests on 257 tellurides, pooled over methods from PBE and r²SCAN to hybrids and G₀W₀, it took 0.2 eV off the gap in the median, and up to 0.6."]}, "run_times": {"this_calculation": ["The learned potential PET-OMat, first guess at the structure, which DFT may not use (2 atoms): 6 s on 4 vCPUs (AMD EPYC).", "r²SCAN+U single point, 18 runs: from 4 s (2 atoms, 6×6×6 k-mesh, spin-polarised, light settings) to 67 s (8 atoms, 64 k-points, spin-polarised, light settings) on 4 vCPUs (Intel Xeon), summing to 4.8 min.", "r²SCAN+U search for the lowest filling of the orbitals, 3 runs (2 atoms, 4×4×4 k-mesh, spin-polarised, light settings): 6 to 15 s each on 4 vCPUs (Intel Xeon), summing to 27 s.", "r²SCAN+U relaxation, 2 runs (2 atoms, spin-polarised): 11 s (5×5×5 k-mesh, 3 steps) and 82 s (12×12×12 k-mesh, 7 steps) on 4 vCPUs (Intel Xeon).", "r²SCAN+U single point with band energies, 2 runs (2 atoms, 8×8×8 k-mesh, spin-polarised): 19 s (bands at 5 k-points) and 23 s (bands at 72 k-points) on 4 vCPUs (Intel Xeon).", "Together these used 30 vCPU-minutes."]}}